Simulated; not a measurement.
{"property": "how strain changes a hop's barrier", "host": "zinc-blende InP", "formula": "InP", "defect": "an interstitial Cl", "symbol": "Cl_i", "method": "Plane-wave PAW DFT, in a supercell of 256 sites with one k-point away from Γ, Gaussian smearing of 0.01 eV and no symmetry, at 0 K and without vibrations, dispersion or spin–orbit coupling. The starts are the lowest form and the highest saddle of the lowest path for long-range travel that a search with elastic bands had found in r²SCAN, without strain and with an older build. r²SCAN relaxed the atoms to 0.005 eV/Å without strain, and to 0.01 at each strain of the series. The saddle, to twice those forces, came from a minimum-mode search that tested its curvature and order once but not its ends, and was mostly followed by relaxations across that mode and our own Newton steps along it. HSE06 and PBEsol each moved the atoms again, without strain. Each method has its own lattice and elastic constants, and its cutoff's middle is 450 eV in r²SCAN, 390 eV in HSE06 and 390 eV in PBEsol. Each relaxed cell was searched for lower electronic states. A strained one starts from the unstrained structure and magnetic order, so another form may come lower under strain. Dipoles come from the stress less the perfect supercell's, averaged over the defect's own symmetry. Charged formation energies have Kumagai and Oba's correction, with r²SCAN's static permittivity and its slope in the strain. Their dipoles take the band edge's own slope, in place of the program's estimated offset. A barrier is a plain difference of energies.", "known_error": "This kind missed its check against measurements. The main methods missed five measured migration volumes, all small, by 93% of their mean size on average. Only one was in a host with a gap, germanium, where r²SCAN has the right sign but over twice the size. No saddle's anisotropy was checked. A migration volume can depend on the supercell's size, mostly in oxides and Ge. In r²SCAN a larger supercell changed 13 of 77 migration volumes by over 10% and 0.5 Å³, with a median of 19% among those. Ten of them were among the 32 in oxides, and two among the five in Ge.", "definitions": "Strain and stress are positive in tension. The conventional cell's a lies along x and its b in the plane of x and y, and tensors are listed as xx, yy, zz, yz, xz and xy. The elastic dipole is minus the formation energy's slope in the strain, with the atoms' chemical potentials fixed. The relaxation volume is that energy's slope in the pressure, where 1 Å³ is 6.24 meV/GPa. It's the crystal's change of volume at a fixed number of sites. An atom's listed neighbours are only its nearest, and may leave out bonds that are over about a tenth longer. A charged defect's values depend on where its electrons go, and have the Fermi level tied to the valence band's top unless they name the conduction band. Where a strain splits either edge, dipoles and slopes take its mean. The barrier is the saddle's energy over the lowest form's, which needn't lie beside it, and leaves out the defect's formation. The migration dipole is the saddle's less the mean over the lowest form's orientations, and a positive migration volume means that pressure raises the barrier. Under biaxial strain the crystal is a film on the named plane with a free face, and under uniaxial stress a bar along the named direction with free sides, both by linear elasticity. Slopes are for the printed orientation under each equivalent plane or direction. The series takes at each sign the one that lowers the energy most, as if the defect could turn, and does so for the form and the saddle separately, so it gives the easiest copy of this hop, which needn't be enough for long-range travel. The barrier's slopes hold only while a strain splits the lowest form's orientations by less than kT.", "notes": ["This charge needn't be the stable one at a given Fermi level."], "host_crystal": {"space_group": "F-43m", "a_b_c_Å": {"r²SCAN": [5.907, 5.907, 5.907], "HSE06": [5.902, 5.902, 5.902], "PBEsol": [5.878, 5.878, 5.878]}, "volume_per_atom_Å3": {"r²SCAN": 25.76, "HSE06": 25.7, "PBEsol": 25.39}, "bulk_modulus_GPa": {"r²SCAN": 68, "HSE06": 69, "PBEsol": 67}, "elastic_constants_in_r²SCAN_GPa": {"C11": 98, "C12": 53, "C44": 46}, "band_gap_eV": {"r²SCAN": 1.03, "HSE06": 1.36, "PBEsol": 0.57}, "gap_under_pressure_meV_per_GPa": {"r²SCAN": 85.5, "HSE06": 88.5, "PBEsol": 80.2}}, "lowest_form": {"charge": -1, "net_spin_μB": 0, "structure_in_r²SCAN": {"point_group_within_0.04_Å": "-43m", "in_words": "One Cl lies between the sites, with 4 In at 2.61 Å and 6 P at 3.08 to 3.09 Å.", "nearest_atoms_Å": ["Cl 0.00 0.00 0.00", "In -1.51 -1.51 -1.51", "In 1.51 1.51 -1.51", "In 1.51 -1.51 1.51", "In -1.51 1.51 1.51", "P 0.00 0.00 -3.09", "P -3.08 0.00 0.00", "P 0.00 -3.08 0.00", "P 3.09 0.00 0.00", "P 0.00 3.09 0.00", "P 0.00 0.00 3.09"]}, "Bader_charges_and_volumes_in_r²SCAN": "Cl -0.73 e and 20.0 Å³; the perfect host's In +0.98 e and 21.6 Å³; the perfect host's P -0.98 e and 30.0 Å³", "elastic_dipole_eV": {"r²SCAN": [10.6, 10.6, 10.6, 0.0, 0.0, 0.0], "HSE06": [10.5, 10.5, 10.5, 0.0, 0.0, 0.0], "PBEsol": [9.8, 9.8, 9.8, 0.0, 0.0, 0.0]}, "relaxation_volume_Å3": {"r²SCAN": 25.0, "HSE06": 24.3, "PBEsol": 23.5}, "relaxation_volume_with_the_Fermi_level_at_the_conduction_band_Å3": {"r²SCAN": 11.3, "HSE06": 10.1, "PBEsol": 10.7}}, "saddle": {"charge": -1, "net_spin_μB": 0, "structure_in_r²SCAN": {"point_group_within_0.04_Å": "m", "in_words": "One Cl lies between the sites, with 1 In at 2.47 Å, 1 In at 2.67 Å and 2 In at 2.85 Å. One In has 1 Cl at 2.47 Å and 3 P at 2.51 to 2.57 Å, and lies 0.66 Å from a site of In, which in the perfect crystal has 4 neighbours at a mean 2.56 Å. The host's other largest moves are P by 0.93 Å.", "nearest_atoms_Å": ["In 0.85 0.25 -0.85", "Cl -0.85 -0.25 0.85", "P 2.00 2.17 -2.00", "P -0.95 -0.95 -2.22", "P 2.22 -0.95 0.95", "In -2.60 0.75 2.60", "In 0.47 -2.22 2.43", "In -2.43 -2.22 -0.47", "P -1.49 2.74 1.49"]}, "Bader_charges_and_volumes_in_r²SCAN": "Cl -0.72 e and 22.7 Å³; In +1.06 e and 22.0 Å³", "elastic_dipole_eV": {"r²SCAN": [12.4, 11.1, 12.4, 3.2, -2.4, -3.2], "HSE06": [12.3, 11.0, 12.3, 3.3, -2.5, -3.3], "PBEsol": [11.4, 10.3, 11.4, 2.7, -2.2, -2.7]}, "relaxation_volume_Å3": {"r²SCAN": 28.1, "HSE06": 27.5, "PBEsol": 26.5}, "relaxation_volume_with_the_Fermi_level_at_the_conduction_band_Å3": {"r²SCAN": 14.4, "HSE06": 13.3, "PBEsol": 13.7}}, "hop": {"largest_moves_between_its_ends": "Cl by (0.9, 2.9, -0.9) Å, P by (-1.1, 0.8, 1.1) Å and In by (0.5, -0.5, -0.5) Å", "barrier_eV": {"r²SCAN": 0.89, "HSE06": 0.9, "PBEsol": 0.85}, "migration_dipole_eV": {"r²SCAN": [1.8, 0.4, 1.8, 3.2, -2.4, -3.2], "HSE06": [1.8, 0.5, 1.8, 3.3, -2.5, -3.3], "PBEsol": [1.6, 0.5, 1.6, 2.7, -2.2, -2.7]}, "migration_volume_Å3": {"r²SCAN": 3.1, "HSE06": 3.2, "PBEsol": 3.0}, "slopes_of_the_barrier": {"meV_per_%_of_biaxial_strain": {"(0 0 1), (1 0 0)": {"r²SCAN": -3, "HSE06": -4, "PBEsol": -3}, "(0 1 0)": {"r²SCAN": -31, "HSE06": -31, "PBEsol": -27}}, "meV_per_%_of_strain_under_uniaxial_stress": {"[1 1 0], [0 1 -1]": {"r²SCAN": 31, "HSE06": 31, "PBEsol": 26}, "[1 -1 0], [0 1 1]": {"r²SCAN": -34, "HSE06": -35, "PBEsol": -28}, "[1 0 -1]": {"r²SCAN": -40, "HSE06": -41, "PBEsol": -35}, "[1 0 1]": {"r²SCAN": 9, "HSE06": 10, "PBEsol": 8}}}, "classical_rates_with_an_assumed_prefactor_of_1e13_per_s": {"at_400_°C": {"log10_of_hops_per_s": {"r²SCAN": 6.4, "HSE06": 6.2, "PBEsol": 6.6}, "factor_at_1_GPa_of_pressure": {"r²SCAN": 0.71, "HSE06": 0.71, "PBEsol": 0.72}, "range_of_the_methods_in_decades": 0.4}}}, "agreement_of_the_methods": "Each of the defect's volumes and slopes has 3 methods. Of the 10 that aren't close to zero, they agree on every sign, and their range is a median 12% of the largest size.", "series_in_r²SCAN": {"hydrostatic_pressure": {"volume_change_%": [-1.5, 0.0, 1.5], "pressure_GPa": [1.06, 0.0, -0.99], "lowest_form": {"mean_distance_from_Cl_to_its_4_nearest_In_Å": [2.603, 2.612, 2.622]}, "saddle": {"mean_distance_from_Cl_to_its_2_nearest_In_Å": [2.561, 2.569, 2.577]}, "barrier_eV": [0.906, 0.887, 0.866]}, "biaxial_strain_on_(0 0 1)_unless_another_is_named": {"strain_%": [-2.0, -1.0, 0.0, 1.0, 2.0], "stress_GPa": [-1.98, -0.96, 0.0, 0.9, 1.75], "volume_change_per_unit_strain": 0.91, "lowest_form": {"mean_distance_from_Cl_to_its_4_nearest_In_Å": [2.602, 2.607, 2.612, 2.618, 2.624]}, "saddle": {"plane": ["(0 0 1)", "(0 0 1)", null, "(0 1 0)", "(0 1 0)"], "mean_distance_from_Cl_to_its_2_nearest_In_Å": [2.567, 2.568, 2.569, 2.581, 2.594]}, "barrier_eV": [0.88, 0.886, 0.887, 0.851, 0.807]}, "uniaxial_stress_along_[1 1 0]_unless_another_is_named": {"strain_%": [-1.0, 0.0, 1.0], "stress_GPa": [-0.94, 0.0, 0.91], "volume_change_per_unit_strain": 0.45, "lowest_form": {"mean_distance_from_Cl_to_its_4_nearest_In_Å": [2.61, 2.612, 2.615]}, "saddle": {"direction": ["[1 1 0]", null, "[1 0 -1]"], "mean_distance_from_Cl_to_its_2_nearest_In_Å": [2.57, 2.569, 2.584]}, "barrier_eV": [0.855, 0.887, 0.847]}}, "run_times": ["r²SCAN relaxation and search for lower states of the perfect supercell, in the DFT code (256 atoms): 167 s on 32 vCPUs (AMD EPYC).", "r²SCAN relaxation and search for lower states, in the DFT code (257 atoms): 560 s on 32 vCPUs (Intel Xeon).", "r²SCAN relaxations and searches for lower states under strain of the perfect supercell, in the DFT code, 5 runs (256 atoms): 262 to 529 s each on 32 vCPUs (AMD EPYC).", "r²SCAN relaxations and searches for lower states under strain, in the DFT code (257 atoms): 2,407 s on 32 vCPUs (AMD EPYC 9755).", "r²SCAN saddle search and search for lower states, in the DFT code (257 atoms): 780 s on 32 vCPUs (AMD EPYC).", "r²SCAN saddle searches and searches for lower states under strain, in the DFT code (257 atoms): 2,720 s on 32 vCPUs (AMD EPYC 9755).", "HSE06 relaxation and search for lower states of the perfect supercell, in the DFT code (256 atoms): 72 s on one H200.", "HSE06 relaxation and search for lower states, in the DFT code (257 atoms): 69 s on one H100.", "HSE06 saddle search and search for lower states, in the DFT code (257 atoms): 82 s on one H100.", "PBEsol relaxation and search for lower states of the perfect supercell, in the DFT code (256 atoms): 129 s on 32 vCPUs (AMD EPYC).", "PBEsol relaxation and search for lower states, in the DFT code (257 atoms): 191 s on 32 vCPUs (AMD EPYC 9755).", "PBEsol saddle search and search for lower states, in the DFT code (257 atoms): 322 s on 32 vCPUs (AMD EPYC 9755)."]}